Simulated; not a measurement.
{"formula": "KInAl2Cl8", "space_group": "R-3", "property": "spin–orbit splittings at the band edges", "method": {"name": "r²SCAN with spin–orbit coupling", "program": "dft", "known_error": "In our tests on 11 semiconductors with no atom heavier than tellurium, r²SCAN's split-off energies were typically 5% under the measured ones (in Carrier and Wei, arXiv:cond-mat/0403409), while its gaps are usually too narrow, and its spin splittings have had only one test against measurement (Sakano et al., arXiv:1205.3005)."}, "notes": ["The bands, and so the gap, were made self-consistent with spin–orbit coupling, with no atom moved.", "The crystal has an inversion, which with time reversal keeps every level twofold, so no band's spins are split.", "Coordinates of k are in the reciprocal axes of the conventional cell.", "The remaining notes are on the crystal's structure and ground state.", "The gap of a halide in r²SCAN+rVV10 is typically 25 to 35% too narrow, by our tests."], "values": {"r²SCAN_gap_without_the_coupling_eV": 4.59, "r²SCAN_gap_with_the_coupling_eV": 4.55, "valence_top_at": "near k = (0.1, 0.1, 1.37)", "conduction_bottom_at": "zone-boundary point k = (0, 0, 1.5)", "valence_spin_splitting_meV": 0, "valence_spin_splitting_coefficient_α_eV_Å": 0, "conduction_spin_splitting_meV": 0, "conduction_spin_splitting_coefficient_α_eV_Å": 0}, "structure": {"cell": {"a": 6.7, "c": 26}, "sites": [["K", "3a", 0, 0, 0], ["In", "3b", 0, 0, 0.5], ["Al", "6c", 0, 0, 0.2607], ["Cl", "6c", 0, 0, 0.3429], ["Cl", "18f", -0.0011, 0.4155, 0.4338]], "relaxed_in": "r²SCAN+rVV10", "starting_structure": "a calculated one from the Alexandria database"}, "ground_state": {"method": "r²SCAN+rVV10", "program": "dft", "energy_above_hull_meV_per_atom": 15, "magnetic_order": "none"}, "notes_on_the_results": {"notes": ["Without the coupling, neither edge is a threefold level that lies clear of the other bands, so no split-off energy is given."]}, "run_times": {"this_property": ["r²SCAN single point, 2 runs (12 atoms): 9 s (32 k-points) and 25 s (196 k-points) on 4 vCPUs (Intel Xeon).", "r²SCAN single point with band energies (12 atoms, 32 k-points, bands at 51 k-points): 7 s on 16 vCPUs (Intel Xeon).", "r²SCAN single point with band energies, 2 runs (12 atoms, 32 k-points): 15 s (bands at 18 k-points) and 19 s (bands at 15 k-points) on 4 vCPUs (Intel Xeon).", "r²SCAN+SOC single point with band energies (12 atoms, 32 k-points, with a search for the band edges over many further k-points): 6 s on 16 vCPUs (Intel Xeon).", "Together these used 8.0 vCPU-minutes."]}}